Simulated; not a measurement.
{"formula": "Na2CrTi2S6", "space_group": "C2/m", "property": "relaxed structure and formation energy", "method": {"name": "r²SCAN", "program": "dft", "known_error": "On compounds other than oxides and halides in our tests, it missed measured formation enthalpies by 0.06 eV per atom and volumes by 1.6% on average. Its competing phases and elements may have used any of our builds. Put on one zero, their energies agreed within 0.13 meV per atom in nine of ten, but about one magnetic run in fifty ended in another state."}, "notes": ["A learned potential took the relaxation's first steps, and DFT finished it. No distortion of lower symmetry was looked for, except any that an order of spins or orbitals brings, so the crystal may be unstable against one.", "The hull is built from a list of measured and predicted phases of these elements, in the same method. Most of those were relaxed by a learned potential and then loosely by DFT, which in a few left the potential's cell as it was.", "In our tests the cohesive energies of 22 transition metals missed by 0.4 eV per atom on average, and a compound carries its elements' errors in proportion.", "A label such as S1 counts that element's sites, in the structure's order.", "The formation energy is relative to bcc Na, antiferromagnetic bcc Cr, ω-Ti (lower in r²SCAN than its usual form) and orthorhombic S₈.", "Our list of phases has no other structure of this formula, so none was compared.", "r²SCAN can choose the wrong magnetic order, or give one to a crystal that really has none."], "caution": "Some of these results are doubtful; see the notes after them.", "structure": {"cell": {"a": 6.067, "b": 10.551, "c": 6.993, "beta": 106.03}, "sites": [["Na", "4g", 0, 0.1722, 0], ["Cr", "2c", 0, 0, 0.5], ["Ti", "4h", 0, 0.3447, 0.5], ["S", "4i", 0.2568, 0, 0.286], ["S", "8j", 0.2285, 0.1653, 0.6998]], "relaxed_in": "r²SCAN", "before_relaxation": {"source": "a calculated one from the Alexandria database", "space_group": "C2/m", "cell": {"a": 5.998, "b": 10.385, "c": 7.163, "beta": 106.44}, "sites": [["Na", "4g", 0, 0.1679, 0], ["Cr", "2c", 0, 0, 0.5], ["Ti", "4h", 0, 0.3328, 0.5], ["S", "4i", 0.2592, 0, 0.2957], ["S", "8j", 0.2337, 0.1632, 0.7045]]}}, "values": {"formation_energy_eV_per_atom": -1.467, "energy_above_hull_meV_per_atom": 8, "cohesive_energy_eV_per_atom": 4.44, "band_gap_eV": 0.29, "gap_is_direct": false, "least_direct_gap_eV": 0.52, "density_g_per_cm3": 2.98, "volume_Å3_per_atom": 19.56, "magnetic_order": "ferromagnetic", "kind_of_order_is_decided_in_this_method": true, "net_moment_μB_per_formula_unit": 4.0, "dimensions_of_bonding": 3, "is_polar": false, "nearest_neighbours_Å": {"Cr–S": 2.42, "Ti–S": 2.43, "Na–S": 2.82}, "neighbours": {"Na": "6 S (2 at 2.82, 2 at 2.83 and 2 at 2.86 Å) [NaS₆ octahedron, angles 75 to 106°]", "Cr": "6 S (4 at 2.42 and 2 at 2.44 Å) [CrS₆ octahedron]", "Ti": "6 S (2 at 2.43, 2 at 2.44 and 2 at 2.53 Å) and 1 Ti at 3.28 Å [TiS₆ octahedron, angles 83 to 95°]", "S1": "2 Ti at 2.43 Å, 1 Cr at 2.44 Å and 2 Na at 2.83 Å", "S2": "1 Cr at 2.42 Å, 2 Ti at 2.44 and 2.53 Å and 2 Na at 2.82 and 2.86 Å"}, "shortest_distances_of_other_pairs_Å": {"Cr–Ti": 3.45, "Na–Na": 3.45, "Na–Cr": 3.94, "Na–Ti": 3.94}, "lowest_mixture_of_other_formulas": [{"formula": "NaCrS2", "space_group": "R-3m", "share_of_atoms": 0.364, "formation_energy_eV_per_atom": -1.269, "structure_is_from": "the Materials Project"}, {"formula": "Na2Ti3S6", "space_group": "C2/m", "share_of_atoms": 0.333, "formation_energy_eV_per_atom": -1.604, "structure_is_from": "Alexandria"}, {"formula": "NaTi3S6", "space_group": "R-3", "share_of_atoms": 0.303, "formation_energy_eV_per_atom": -1.58, "structure_is_by_analogy": true}], "energy_above_that_mixture_meV_per_atom": 8}, "notes_on_the_results": {"notes": ["Through its 6 S, Na shares edges with 3 Na, 2 Cr and 4 Ti, and corners with 2 Cr and 4 Ti. Through its 6 S, Cr shares edges with 4 Na and 6 Ti, and corners with 4 Na. Through its 6 S, Ti shares edges with 4 Na, 3 Cr and 3 Ti, and corners with 4 Na.", "The band gap runs from the top of the valence bands at a point near k = (0.2, 0.42, 0.3) in the majority spin to the bottom of the conduction bands at the zone-boundary point k = (0.5, 0.5, −0.5) in the other. The least direct gap within one spin lies at the zone-boundary point k = (0.5, 0.5, 0). Here k is in the reciprocal axes of the conventional cell.", "Calculated moments can open a gap as narrow as this crystal's in one that is really a metal, as r²SCAN's do in TaSe₂, though a real gap may also be wider."]}, "run_times": {"relaxation_and_ground_state": ["The learned potential PET-OMat, first guess at the structure, which DFT may not use (11 atoms): 16 s on 4 vCPUs (AMD EPYC).", "r²SCAN single point, 2 runs (11 atoms): 18 s (245 k-points, light settings) and 20 s (48 k-points, spin-polarised) on 4 vCPUs (Intel Xeon).", "r²SCAN single point, 15 runs (spin-polarised): from 5 s (11 atoms, 245 k-points, light settings) to 53 s (44 atoms, 60 k-points, light settings) on 16 vCPUs, summing to 4.6 min.", "r²SCAN relaxation, 3 runs (spin-polarised): from 12 s (11 atoms, 100 k-points, 5 steps) to 36 s (11 atoms, 192 k-points, 9 steps) on 16 vCPUs (Intel Xeon), summing to 69 s.", "r²SCAN single point with band energies, 3 runs (11 atoms, 8×8×8 k-mesh, spin-polarised): from 18 s (bands at 17 k-points) to 45 s (bands at 198 k-points) on 16 vCPUs (Intel Xeon), summing to 1.7 min.", "Together these used 2.0 vCPU-hours."]}}